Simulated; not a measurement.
{"formula": "La2ScIr4Ga3", "space_group": "P-4m2", "property": "electric field gradients and quadrupole couplings", "method": {"name": "r²SCAN", "program": "dft", "known_error": "These runs use's own PAW data, which differ from the ground state's."}, "notes": ["The gradients are for atoms at rest. Vzz is the tensor's principal value of largest size. A coupling is the size of eQVzz/h, for the isotope's tabulated quadrupole moment Q (Stone, IAEA, INDC(NDS)-0833, 2021). A site's number counts its element's sites in the structure's order.", "Spin–orbit coupling is left out, which can move the gradients at and beside Ir. In our tests it moved some heavy elements' by next to nothing, and Bi's in Bi₂Se₃ by over half."], "caution": "Some of these results are doubtful; see the notes after them.", "structure": {"cell": {"a": 4.249, "c": 10.818}, "sites": [["La", "2g", 0, 0.5, 0.2698], ["Sc", "1a", 0, 0, 0], ["Ir", "1c", 0.5, 0.5, 0.5], ["Ir", "1d", 0, 0, 0.5], ["Ir", "2g", 0, 0.5, 0.8545], ["Ga", "1b", 0.5, 0.5, 0], ["Ga", "2g", 0, 0.5, 0.619]], "relaxed_in": "r²SCAN", "starting_structure": "a calculated one from the Alexandria database"}, "values": {"sites": {"La": {"Vzz_1e21_V_per_m2": -2.93, "asymmetry": 0.18, "isotope": "139La", "quadrupole_coupling_size_MHz": 14.6, "highest_NQR_line_MHz": 3.12}, "Sc": {"Vzz_1e21_V_per_m2": 1.58, "asymmetry": 0.0, "isotope": "45Sc", "quadrupole_coupling_size_MHz": 8.38, "highest_NQR_line_MHz": 1.8}, "Ir1": {"Vzz_1e21_V_per_m2": 29.9, "asymmetry": 0.0, "Vzz_axis": "along c", "isotope": "191Ir", "quadrupole_coupling_size_MHz": 590, "highest_NQR_line_MHz": 295}, "Ir2": {"Vzz_1e21_V_per_m2": 27.6, "asymmetry": 0.0, "Vzz_axis": "along c", "isotope": "191Ir", "quadrupole_coupling_size_MHz": 544, "highest_NQR_line_MHz": 272}, "Ir3": {"Vzz_1e21_V_per_m2": -30.0, "asymmetry": 0.81, "Vzz_axis": "along c (towards a neighbouring Ga)", "isotope": "191Ir", "quadrupole_coupling_size_MHz": 591, "highest_NQR_line_MHz": 326}, "Ga1": {"Vzz_1e21_V_per_m2": 1.64, "asymmetry": 0.0, "isotope": "69Ga", "quadrupole_coupling_size_MHz": 6.78, "highest_NQR_line_MHz": 3.39}, "Ga2": {"Vzz_1e21_V_per_m2": -2.78, "asymmetry": 0.04, "isotope": "69Ga", "quadrupole_coupling_size_MHz": 11.5, "highest_NQR_line_MHz": 5.74}}}, "ground_state": {"method": "r²SCAN", "program": "dft", "energy_above_hull_meV_per_atom": 27, "magnetic_order": "none"}, "notes_on_the_results": {"notes": ["By Löwdin's projections in the DFT code, Ir1's d orbitals hold 8.09 electrons, and dxy + dx²−y² − (dxz + dyz)/2 − dz² is −0.15, with z along the axis of Vzz; Ir2's d orbitals hold 8.07 electrons, and dxy + dx²−y² − (dxz + dyz)/2 − dz² is −0.15, with z along the axis of Vzz; Ir3's d orbitals hold 8.20 electrons, and dxy + dx²−y² − (dxz + dyz)/2 − dz² is +0.09, with z along the axis of Vzz. These counts move charge from anions to cations, so they compare only between sites with like neighbours, and to about 0.03 electron. A positive imbalance makes Vzz more positive, but uneven p orbitals, which aren't counted, often outweigh it.", "The gradient at Ir1, Ir2 and Ir3 is less sure than the known error says.", "At La, Sc, Ga1 and Ga2, a coarser mesh of k-points may change the gradient by up to a quarter, or by 0.04 × 10²¹ V/m² where it is small.", "Where the asymmetry is near 1, Vzz's sign and axis say little."]}, "run_times": {"this_property": ["r²SCAN single point with electric field gradients (10 atoms, 1,960 k-points): 69 s on 4 vCPUs (AMD EPYC).", "r²SCAN single point with electric field gradients on a coarser k-mesh as a check (10 atoms, 968 k-points): 1.7 min on 4 vCPUs (Intel Xeon).", "r²SCAN single point (10 atoms, 432 k-points): 46 s on 4 vCPUs (AMD EPYC).", "Together these used 14 vCPU-minutes."]}}